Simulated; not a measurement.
{"formula": "NbMnIr6", "space_group": "P-6m2", "property": "altermagnetism and spin splitting", "method": {"name": "r²SCAN", "program": "dft", "known_error": "Its classing of a given order agreed with a second analysis for all 137 antiferromagnets in our tests, so it is as sure as the calculated order and structure."}, "notes": ["The values leave out spin–orbit coupling.", "The remaining notes are on the crystal's structure and ground state.", "r²SCAN can give a metal moments that are too large, or that the real one lacks, and can choose the wrong order."], "caution": "The crystal's structure or ground state is in some doubt; see the notes after the results.", "structure": {"cell": {"a": 5.508, "c": 4.398}, "sites": [["Nb", "1a", 0, 0, 0], ["Mn", "1d", "1/3", "2/3", 0.5], ["Ir", "3j", 0.4978, 0.5022, 0], ["Ir", "3k", 0.8297, 0.1703, 0.5]], "relaxed_in": "r²SCAN", "starting_structure": "a calculated one from the Open Quantum Materials Database"}, "values": {"is_altermagnet": false, "largest_spin_moment_within_a_sphere_μB": 3.52}, "ground_state": {"method": "r²SCAN", "program": "dft", "energy_above_hull_meV_per_atom": 47, "magnetic_order": "antiferromagnetic"}, "notes_on_the_results": {"notes": ["In the calculated order, spins are parallel out to 4.40 Å, and opposed in 2/3 of the Mn–Mn pairs at 5.51 Å and in 2/3 at 7.05 Å. The real crystal's pattern can be another.", "It isn't an altermagnet, since a translation takes one spin's atoms to the other's, which makes the two spins' bands the same at every k-point. None of the orders that were searched is one.", "The remaining notes are on the crystal's structure and ground state.", "A non-collinear magnetic order, of which none was calculated, is likely to be lower."]}}